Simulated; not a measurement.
{"formula": "Y2Mo4O15", "space_group": "P2_1/c", "property": "relaxed structure and ground state", "method": {"name": "PBE+D3", "program": "dft", "in_general": "The crystal is relaxed with density functional theory in a plane-wave PAW code, using PBE+D3, with spin. That is PBE, a GGA functional, with the D3(BJ) correction for dispersion forces. DFT starts from a learned potential's guess (PET-MAD or PET-OMat) where that lies near the starting structure, and from the starting structure too where the guess goes far. A few collinear magnetic orders are tried wherever a moment survives, and the relaxation keeps the starting symmetry unless such an order lowers it. All this is at 0 K, for perfectly ordered crystals, without zero-point energy, spin–orbit coupling or a Hubbard U."}, "caution": "Some of these results are doubtful; see the notes after them.", "values": {"volume_Å3_per_atom": 15.95, "density_g_per_cm3": 3.97, "formation_energy_eV_per_atom": -2.45, "band_gap_eV": 3.34, "least_direct_gap_eV": 3.38, "magnetic_order": "none"}, "structure": {"cell": {"a": 6.84, "b": 9.617, "c": 10.565, "beta": 105.42}, "sites": [["Y", "4e", 0.287, 0.023, 0.7229], ["Mo", "4e", 0.1207, 0.0954, 0.1564], ["Mo", "4e", 0.4196, 0.7435, 0.9897], ["O", "2a", 0, 0, 0], ["O", "4e", 0.0541, 0.0292, 0.2944], ["O", "4e", 0.1105, 0.2229, 0.6455], ["O", "4e", 0.2567, 0.635, 0.3829], ["O", "4e", 0.2784, 0.654, 0.0821], ["O", "4e", 0.378, 0.0555, 0.1829], ["O", "4e", 0.3795, 0.1676, 0.8995], ["O", "4e", 0.4775, 0.1254, 0.6024]], "relaxed_in": "PBE+D3", "starting_structure": "a measured one from the Crystallography Open Database", "before_relaxation": {"space_group": "P2_1/c", "cell": {"a": 6.819, "b": 9.591, "c": 10.53, "beta": 105.59}, "sites": [["Y", "4e", 0.2874, 0.023, 0.7232], ["Mo", "4e", 0.1211, 0.0951, 0.1561], ["Mo", "4e", 0.4183, 0.7432, 0.9887], ["O", "2a", 0, 0, 0], ["O", "4e", 0.0547, 0.028, 0.2933], ["O", "4e", 0.1112, 0.2242, 0.6464], ["O", "4e", 0.2545, 0.6345, 0.3824], ["O", "4e", 0.2776, 0.6528, 0.0796], ["O", "4e", 0.3781, 0.0569, 0.1832], ["O", "4e", 0.3824, 0.1682, 0.8995], ["O", "4e", 0.4782, 0.127, 0.6028]]}}, "measured": ["Measured at an unlisted temperature: a = 6.819 Å, b = 9.591 Å, c = 10.530 Å and β = 105.59° (Laufer et al., New Journal of Chemistry, 2013; COD 7054112). The relaxed volume is 1.0% larger. In the measured cell, the relaxed fractional coordinates put every atom within 0.03 Å of its measured place."], "notes_on_the_results": {"notes": ["Relaxed Y₂Mo₄O₁₅: space group P2_1/c, 42 atoms in the primitive cell, 15.95 Å³ per atom, 3.97 g/cm³", "Neighbours: Y has 7 O at 2.25 to 2.37 Å. Mo1 has 5 O (4 at 1.75 to 1.88 and 1 at 2.53 Å) [MoO₄ tetrahedron, angles 103 to 115°]. Mo2 has 4 O (1 at 1.76, 2 at 1.77 and 1 at 1.79 Å) [MoO₄ tetrahedron]. O1 has 2 Mo at 1.88 Å (180° apart). O2, O3, O5, O6, O7 and O8 have 1 Mo at 1.75 to 1.77 Å and 1 Y at 2.25 to 2.37 Å. O4 has 2 Mo at 1.79 and 2.53 Å and 1 Y at 2.32 Å. The shortest Y–Mo distance is 3.55 Å and Mo–Mo 3.76 Å.", "Formation energy: −2.450 eV per atom, from hcp Y (space group P6_3/mmc), bcc Mo (space group Im-3m) and O₂ molecules.", "D3's coefficients for Mo aren't steady in this crystal. As its lengths go from 85% to 102%, their change moves D3's energy by 45 meV per atom, by the program s-dftd3. In our tests of HSE06+D3, crystals in which it moved by over 8 meV per atom typically came out 2% larger in volume than in r²SCAN+rVV10, and others 3% smaller. So this cell and its energy may be false.", "Magnetism: no moments survive from a start with parallel spins.", "Band gap (PBE+D3): 3.34 eV, indirect, from the zone-boundary point k = (0.5, 0, 0) to Γ. The least direct gap is 3.38 eV, at the zone-boundary point k = (0.5, 0, 0). Here k is in the reciprocal axes of the conventional cell."], "on_the_method": {"caveats": ["D3's coefficients for Mo aren't steady in this crystal. As its lengths go from 85% to 102%, their change moves D3's energy by 45 meV per atom, by the program s-dftd3. In our tests of HSE06+D3, crystals in which it moved by over 8 meV per atom typically came out 2% larger in volume than in r²SCAN+rVV10, and others 3% smaller. So this cell and its energy may be false.", "D3's coefficients change steeply with this crystal's size, which may have given it a false cell, energy, modulus or magnetic order."]}}, "run_times": {"this_calculation": ["The learned potential PET-MAD, first guess at the structure, which DFT may not use (42 atoms): 17 s on 4 vCPUs (AMD EPYC).", "PBE+D3 single point, 2 runs (42 atoms): 11 s (60 k-points) and 15 s (20 k-points, spin-polarised) on 16 vCPUs (AMD EPYC).", "PBE+D3 relaxation (42 atoms, 20 k-points, 5 steps): 28 s on 16 vCPUs (Intel Xeon).", "PBE+D3 single point with band energies, 2 runs (42 atoms, 20 k-points): 18 s (bands at 47 k-points) and 23 s (bands at 10 k-points) on 16 vCPUs.", "s-dftd3, D3 dispersion energies at several volumes (42 atoms): 1 s on 4 vCPUs (AMD EPYC).", "Together these used 27 vCPU-minutes."]}}